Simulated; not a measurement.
{"formula": "S", "space_group": "P2/c", "property": "band gap", "method": {"name": "HSE06, without phonons or spin–orbit coupling, but for the values that name the coupling", "program": "dft", "known_error": ""}, "notes": ["HSE06's band edges were sought on its k-mesh, at points where the ground state's bands lie at or near their edges, and where its own levels pointed to a narrower gap. So a place that symmetry doesn't fix is usually taken from those bands, and is only rough.", "Coordinates of k are in the reciprocal axes of the conventional cell."], "values": {"band_gap_eV": 3.11, "gap_type": "indirect, but nearly direct", "valence_top_at": "zone-boundary point k = (0.5, 0.5, 0)", "conduction_bottom_at": "near k = (0.02, 0, 0.31)", "least_direct_gap_eV": 3.13, "least_direct_gap_at": "zone-boundary point k = (0.5, 0.5, 0)", "band_gap_with_spin_orbit_eV": 3.11}, "measured": ["Measured on S (native sulfur, Fddd): band gap 2.6 eV (approximate).", "Measured on S (Fddd): band gap 2.6 eV (300 K)."], "structure": {"cell": {"a": 8.134, "b": 13.101, "c": 9.065, "beta": 122.42}, "sites": [["S", "4g", 0.0807, 0.2061, 0.3844], ["S", "4g", 0.1501, 0.1266, 0.8228], ["S", "4g", 0.1844, 0.4205, 0.6631], ["S", "4g", 0.247, 0.0293, 0.0315], ["S", "4g", 0.2545, 0.443, 0.2941], ["S", "4g", 0.3129, 0.1086, 0.4677], ["S", "4g", 0.3497, 0.3445, 0.1784], ["S", "4g", 0.4146, 0.3215, 0.8016]], "relaxed_in": "r²SCAN+rVV10", "starting_structure": "a measured one from the Crystallography Open Database"}, "ground_state": {"method": "r²SCAN+rVV10", "program": "dft", "energy_above_hull_meV_per_atom": 4, "band_gap_eV": 2.32, "magnetic_order": "none"}, "notes_on_the_results": {"notes": ["Spin–orbit coupling doesn't change the gap in r²SCAN on this structure, and so is taken not to change HSE06's.", "The remaining notes are on the crystal's structure and ground state.", "r²SCAN+rVV10 puts another form of this element lower, and its energy above the hull is measured from that."]}, "run_times": {"this_property": ["HSE06 single point with band energies (32 atoms, 12 k-points, bands at 10 k-points): 37 s on 32 vCPUs (AMD EPYC).", "r²SCAN single point (32 atoms, 12 k-points): 15 s on 4 vCPUs (Intel Xeon).", "r²SCAN single point (32 atoms, 48 k-points): 8 s on 16 vCPUs (AMD EPYC).", "r²SCAN single point with band energies, 3 runs (32 atoms, 12 k-points): from 8 s (bands at 30 k-points) to 16 s (bands at 51 k-points) on 16 vCPUs (AMD EPYC), summing to 35 s.", "r²SCAN+SOC single point with band energies (32 atoms, 12 k-points, with a search for the band edges over many further k-points): 16 s on 16 vCPUs (AMD EPYC).", "Together these used 36 vCPU-minutes.", "Of these, the runs added for a study of the band edges with spin–orbit coupling (methods run: r²SCAN, r²SCAN+SOC) used 17 vCPU-minutes.", "A calculation may also rest on runs that weren't added for it."]}}